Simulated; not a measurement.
{"material": "amorphous Al₀.₆Mg₀.₄O₁.₃ on 4H-SiC", "family": "amorphous insulators on GaN and silicon carbide", "design": {"channel": "4H-SiC", "host": "Al", "guest": "Mg", "share": 0.4, "nitrogen": 0}, "what": "one cell of amorphous Al₀.₆Mg₀.₄O₁.₃", "formula": "Al34Mg23O74", "method": "Quenched from the melt with the learned potential PET-MAD, which also gave the vibrations, and relaxed with its cell in r²SCAN (our DFT code). The gap with vibrations is from one snapshot, so its difference from the gap at rest is noisy. A gap is at Γ. It passes over one filled level for every 20 anions, and up to as many empty ones that are spread over fewer than ten atoms. The optical permittivity is from r²SCAN in VASP.", "check_against_measurements": {"summary": "Barriers for holes were compared with 18 photoemission values from three groups, mostly of simple oxides on GaN. A change of insulator within one group's values was 0.63 eV off, against 1.03 eV for predicting no change, but among the metal oxides alone it was hardly better than predicting no change. Barriers for electrons failed the same check (1.6 eV off, no better than no change), and oxynitrides, the interface's own dipole and the other properties are unchecked.", "properties": {"barrier for holes": {"bar": "missed, with an error in a change of 0.63 eV, where 0.5 was allowed and predicting no change gives 1.03", "least_change_taken_as_resolved": "0.65 eV"}}, "failed": {"barrier for electrons": "an error in a change of 1.63 eV, against a bar of 0.50 and 1.60 for predicting no change"}}, "known_limit": "Against 12 measured cases on GaN and SiC, ten of this method's conduction edges were within about 0.8 eV, as often high as low. MgO's was about 3 eV too low, and that of an oxide of Al and Ti 1.5 eV too high. So a change in the barrier for electrons between insulators was no better than predicting none.", "caveats": ["By our own rule, a cell is partly crystallised if its cations' strongest Bragg peak is over half a perfect crystal's. Glassy ones have 0.15 to 0.4 of it, and some lie between.", "The hybrid's gaps of these glasses can miss those of real films by about 2 eV either way. Silica's is 9.9 eV against a measured 8.9 (Afanas'ev and Stesmans, 2000), and MgO's barriers on GaN are 2.3 eV for holes and 0.1 for electrons, against a measured 1.2 and 2.8 (Supardan and colleagues, 2019)."], "quench_ps": 14.1, "partly_crystallised": false, "density_g_cm3": 2.774, "optical_permittivity_zz": 2.628, "gap_ev": {"r2scan": 3.892, "hse06": 4.944, "dielectric_dependent_pbe0": 6.946, "dielectric_dependent_pbe0_with_vibrations": 6.434}, "cations": {"Al": {"anions_around": 4.059, "median_bond_angstrom": 1.771}, "Mg": {"anions_around": 4.391, "median_bond_angstrom": 2.005}}, "largest_force_left_ev_angstrom": 0.016, "structure_from_learned_potential": {"lattice_angstrom": [[11.68, 0.0, 0.0], [0.0, 11.68, 0.0], [0.0, 0.0, 11.68]], "sites_fractional": [["Mg", 0.7555, 0.8273, 0.6235], ["O", 0.8871, 0.8756, 0.2794], ["Al", 0.939, 0.4158, 0.6826], ["Mg", 0.7383, 0.9553, 0.8265], ["O", 0.12, 0.1594, 0.2223], ["O", 0.8116, 0.5812, 0.107], ["Al", 0.9915, 0.0477, 0.93], ["O", 0.1892, 0.7397, 0.9127], ["O", 0.2167, 0.5737, 0.0694], ["O", 0.3507, 0.5487, 0.332], ["Mg", 0.7773, 0.5428, 0.5601], ["Mg", 0.8072, 0.0925, 0.0781], ["Al", 0.1124, 0.6331, 0.3696], ["O", 0.4927, 0.7575, 0.7324], ["O", 0.4514, 0.1867, 0.9518], ["O", 0.4102, 0.6145, 0.8764], ["Al", 0.2247, 0.4319, 0.7333], ["Al", 0.2336, 0.2286, 0.1576], ["O", 0.0948, 0.9719, 0.8466], ["O", 0.8603, 0.283, 0.6605], ["Mg", 0.6439, 0.7463, 0.4029], ["Mg", 0.8223, 0.0462, 0.5527], ["Al", 0.6008, 0.2446, 0.9381], ["O", 0.352, 0.7483, 0.0897], ["Mg", 0.3298, 0.5336, 0.499], ["Mg", 0.1962, 0.7293, 0.6232], ["Al", 0.3435, 0.9009, 0.0766], ["O", 0.0266, 0.7051, 0.6688], ["O", 0.7084, 0.393, 0.1887], ["O", 0.0104, 0.4471, 0.0576], ["Al", 0.4539, 0.2257, 0.3181], ["Al", 0.7246, 0.4562, 0.8413], ["O", 0.4569, 0.9048, 0.5446], ["O", 0.1577, 0.5415, 0.4839], ["Al", 0.9458, 0.5954, 0.0435], ["O", 0.6611, 0.1867, 0.8142], ["O", 0.7684, 0.7857, 0.7859], ["O", 0.9091, 0.0881, 0.4191], ["O", 0.3268, 0.938, 0.9318], ["Al", 0.3183, 0.2473, 0.9093], ["O", 0.6907, 0.1567, 0.5231], ["O", 0.8108, 0.3577, 0.9169], ["O", 0.5538, 0.5734, 0.155], ["O", 0.4863, 0.2558, 0.6401], ["O", 0.0694, 0.4254, 0.7716], ["Mg", 0.4678, 0.4605, 0.8824], ["Al", 0.7428, 0.2717, 0.2648], ["Mg", 0.9698, 0.2133, 0.3238], ["O", 0.97, 0.6775, 0.4073], ["O", 0.8285, 0.5174, 0.7326], ["Mg", 0.1645, 0.7464, 0.1246], ["Al", 0.1815, 0.8583, 0.3633], ["Al", 0.5738, 0.4262, 0.1403], ["O", 0.7155, 0.9599, 0.1302], ["Al", 0.2145, 0.878, 0.8525], ["Al", 0.3042, 0.6559, 0.9753], ["Mg", 0.6004, 0.7406, 0.8667], ["O", 0.6564, 0.172, 0.0547], ["O", 0.7005, 0.5959, 0.8902], ["Mg", 0.4236, 0.6595, 0.2277], ["O", 0.3159, 0.3872, 0.8502], ["Mg", 0.8395, 0.3804, 0.0852], ["O", 0.9904, 0.0255, 0.0762], ["O", 0.2821, 0.1653, 0.7893], ["O", 0.2744, 0.8559, 0.7155], ["Al", 0.6789, 0.6536, 0.1265], ["Al", 0.0969, 0.0174, 0.18], ["O", 0.3516, 0.3106, 0.3972], ["O", 0.6741, 0.9444, 0.3798], ["O", 0.2815, 0.1142, 0.5529], ["Al", 0.3474, 0.2061, 0.6587], ["Al", 0.824, 0.6528, 0.8211], ["O", 0.4413, 0.5063, 0.6348], ["Al", 0.1292, 0.4834, 0.154], ["Al", 0.6236, 0.0839, 0.4055], ["O", 0.5932, 0.9298, 0.9018], ["O", 0.9028, 0.8849, 0.5259], ["O", 0.7216, 0.9854, 0.6657], ["O", 0.6716, 0.4073, 0.5562], ["O", 0.4592, 0.03, 0.7196], ["Mg", 0.0875, 0.6352, 0.8082], ["Mg", 0.8299, 0.2103, 0.8235], ["O", 0.207, 0.9211, 0.1382], ["Mg", 0.1324, 0.1132, 0.7662], ["O", 0.4732, 0.1034, 0.4156], ["Al", 0.7682, 0.2924, 0.5302], ["Al", 0.6039, 0.9036, 0.0482], ["O", 0.728, 0.6947, 0.5314], ["Mg", 0.2166, 0.2546, 0.4763], ["Mg", 0.5997, 0.1177, 0.6753], ["O", 0.0831, 0.9601, 0.3231], ["O", 0.4761, 0.3586, 0.2305], ["Al", 0.7434, 0.8911, 0.2561], ["O", 0.5946, 0.4172, 0.7814], ["O", 0.2301, 0.3762, 0.1959], ["Al", 0.5458, 0.3949, 0.6417], ["Al", 0.3461, 0.4125, 0.2852], ["O", 0.934, 0.4675, 0.5404], ["Al", 0.4026, 0.7938, 0.4573], ["Mg", 0.4583, 0.0308, 0.8829], ["Al", 0.3977, 0.6353, 0.7111], ["O", 0.4907, 0.7436, 0.3539], ["O", 0.2069, 0.2461, 0.0086], ["O", 0.0636, 0.5085, 0.291], ["O", 0.6148, 0.1862, 0.291], ["Al", 0.9881, 0.759, 0.535], ["O", 0.3155, 0.9092, 0.394], ["O", 0.8608, 0.2247, 0.1795], ["Al", 0.3728, 0.0178, 0.4829], ["O", 0.3679, 0.1694, 0.2014], ["O", 0.1276, 0.8058, 0.4925], ["O", 0.6231, 0.7576, 0.0365], ["O", 0.4769, 0.9634, 0.1065], ["O", 0.7195, 0.7375, 0.2523], ["Mg", 0.8955, 0.706, 0.2565], ["O", 0.2406, 0.5854, 0.724], ["O", 0.3482, 0.6945, 0.5564], ["O", 0.2515, 0.3293, 0.6265], ["Al", 0.948, 0.9502, 0.3905], ["O", 0.5601, 0.3837, 0.9964], ["O", 0.9489, 0.6346, 0.9006], ["Al", 0.0444, 0.4442, 0.4385], ["O", 0.8187, 0.3033, 0.3904], ["Mg", 0.5087, 0.1284, 0.117], ["O", 0.8438, 0.0529, 0.9066], ["O", 0.0143, 0.1869, 0.86], ["Al", 0.4247, 0.8864, 0.6913], ["Mg", 0.0651, 0.3314, 0.9317], ["O", 0.0126, 0.6868, 0.1371], ["O", 0.0724, 0.3017, 0.4241], ["O", 0.195, 0.7288, 0.2902]]}, "structure_after_r2scan": {"lattice_angstrom": [[11.511, 0.158, -0.02], [0.158, 11.702, -0.06], [-0.02, -0.06, 11.824]], "sites_fractional": [["Mg", 0.7558, 0.8277, 0.6256], ["O", 0.8904, 0.8757, 0.2815], ["Al", 0.9397, 0.4122, 0.6784], ["Mg", 0.7399, 0.9534, 0.8285], ["O", 0.1195, 0.1619, 0.2208], ["O", 0.8084, 0.5734, 0.1003], ["Al", 0.9927, 0.0485, 0.9308], ["O", 0.1889, 0.7421, 0.9128], ["O", 0.2193, 0.5748, 0.0694], ["O", 0.3414, 0.5514, 0.3316], ["Mg", 0.7727, 0.5416, 0.5602], ["Mg", 0.8093, 0.0917, 0.0789], ["Al", 0.121, 0.6297, 0.3665], ["O", 0.4934, 0.7544, 0.7326], ["O", 0.4485, 0.1847, 0.9531], ["O", 0.4096, 0.6149, 0.8755], ["Al", 0.2235, 0.433, 0.7333], ["Al", 0.2317, 0.23, 0.155], ["O", 0.0952, 0.972, 0.845], ["O", 0.862, 0.2798, 0.6576], ["Mg", 0.6484, 0.7517, 0.4013], ["Mg", 0.825, 0.0465, 0.5575], ["Al", 0.5978, 0.2416, 0.9421], ["O", 0.3521, 0.7482, 0.0899], ["Mg", 0.3324, 0.5324, 0.4992], ["Mg", 0.1952, 0.7342, 0.6229], ["Al", 0.3448, 0.8999, 0.0763], ["O", 0.025, 0.7106, 0.6666], ["O", 0.7069, 0.3924, 0.19], ["O", 0.0114, 0.4486, 0.0552], ["Al", 0.4542, 0.2265, 0.3175], ["Al", 0.7265, 0.4547, 0.8403], ["O", 0.4605, 0.9015, 0.5457], ["O", 0.159, 0.5405, 0.4828], ["Al", 0.9434, 0.5949, 0.0394], ["O", 0.6596, 0.1864, 0.8181], ["O", 0.7669, 0.7837, 0.7846], ["O", 0.9112, 0.0901, 0.4256], ["O", 0.3287, 0.9366, 0.933], ["Al", 0.3146, 0.2489, 0.9091], ["O", 0.6905, 0.155, 0.5238], ["O", 0.8164, 0.3579, 0.9167], ["O", 0.5516, 0.574, 0.1554], ["O", 0.487, 0.2537, 0.6432], ["O", 0.0682, 0.4211, 0.7688], ["Mg", 0.4671, 0.4599, 0.8831], ["Al", 0.7426, 0.2717, 0.2652], ["Mg", 0.9706, 0.214, 0.3272], ["O", 0.9752, 0.6764, 0.4065], ["O", 0.8278, 0.5145, 0.731], ["Mg", 0.1621, 0.7496, 0.1248], ["Al", 0.181, 0.8608, 0.3655], ["Al", 0.5704, 0.4261, 0.1408], ["O", 0.7197, 0.9571, 0.128], ["Al", 0.2168, 0.8777, 0.8532], ["Al", 0.3045, 0.6564, 0.9765], ["Mg", 0.5995, 0.7401, 0.868], ["O", 0.6554, 0.1706, 0.0574], ["O", 0.6992, 0.595, 0.8862], ["Mg", 0.4196, 0.6594, 0.2303], ["O", 0.3148, 0.3875, 0.8502], ["Mg", 0.8377, 0.3847, 0.086], ["O", 0.991, 0.0268, 0.0753], ["O", 0.2804, 0.167, 0.7892], ["O", 0.2751, 0.8563, 0.7167], ["Al", 0.6773, 0.6517, 0.1273], ["Al", 0.097, 0.0205, 0.1805], ["O", 0.3517, 0.3146, 0.3971], ["O", 0.674, 0.9435, 0.3761], ["O", 0.2829, 0.1147, 0.5541], ["Al", 0.3467, 0.2059, 0.6607], ["Al", 0.8225, 0.6497, 0.8181], ["O", 0.441, 0.5054, 0.6354], ["Al", 0.1296, 0.4858, 0.1504], ["Al", 0.6248, 0.0845, 0.4055], ["O", 0.5941, 0.9281, 0.9036], ["O", 0.8997, 0.8862, 0.5238], ["O", 0.7257, 0.9874, 0.67], ["O", 0.6694, 0.4053, 0.5578], ["O", 0.4609, 0.0274, 0.7205], ["Mg", 0.0871, 0.6439, 0.8063], ["Mg", 0.8296, 0.2084, 0.8239], ["O", 0.2073, 0.9223, 0.1372], ["Mg", 0.1313, 0.1113, 0.7651], ["O", 0.4721, 0.1026, 0.4138], ["Al", 0.768, 0.2894, 0.5289], ["Al", 0.6066, 0.9019, 0.0477], ["O", 0.7306, 0.6969, 0.5304], ["Mg", 0.2192, 0.2582, 0.4781], ["Mg", 0.6007, 0.1174, 0.6787], ["O", 0.0837, 0.9652, 0.322], ["O", 0.4751, 0.3603, 0.2318], ["Al", 0.7454, 0.8903, 0.2533], ["O", 0.5953, 0.4154, 0.7826], ["O", 0.2303, 0.3769, 0.1926], ["Al", 0.5455, 0.3917, 0.6451], ["Al", 0.3426, 0.4141, 0.2855], ["O", 0.9332, 0.4678, 0.54], ["Al", 0.4041, 0.7911, 0.4599], ["Mg", 0.4568, 0.0301, 0.8816], ["Al", 0.3973, 0.6346, 0.7125], ["O", 0.4921, 0.7374, 0.357], ["O", 0.2029, 0.2466, 0.0075], ["O", 0.0655, 0.5098, 0.2882], ["O", 0.6162, 0.1867, 0.294], ["Al", 0.9872, 0.7591, 0.5322], ["O", 0.3169, 0.9079, 0.3968], ["O", 0.8622, 0.2221, 0.1823], ["Al", 0.3757, 0.0169, 0.4831], ["O", 0.3679, 0.171, 0.2021], ["O", 0.1258, 0.8127, 0.4934], ["O", 0.6243, 0.7559, 0.0367], ["O", 0.478, 0.9615, 0.108], ["O", 0.7232, 0.7368, 0.2502], ["Mg", 0.9021, 0.7067, 0.2587], ["O", 0.2384, 0.5866, 0.7236], ["O", 0.348, 0.6942, 0.5566], ["O", 0.2522, 0.3304, 0.6273], ["Al", 0.9488, 0.9521, 0.3918], ["O", 0.5568, 0.3822, 0.9984], ["O", 0.9487, 0.6338, 0.8984], ["Al", 0.0433, 0.448, 0.4366], ["O", 0.8163, 0.3038, 0.3908], ["Mg", 0.5071, 0.1261, 0.1166], ["O", 0.8435, 0.0521, 0.9075], ["O", 0.0117, 0.1857, 0.8594], ["Al", 0.4266, 0.885, 0.6907], ["Mg", 0.0567, 0.3332, 0.9277], ["O", 0.0102, 0.6856, 0.1328], ["O", 0.0735, 0.305, 0.4221], ["O", 0.1926, 0.7328, 0.2895]]}, "run_times": ["r²SCAN and HSE06 on the channel's crystal in our DFT code (8 atoms): 8 s on 16 vCPUs (Intel Xeon).", "melt, quench and vibrations of the glass with PET-MAD, 6 runs (131 atoms): 1,795 to 3,274 s each on 4 vCPUs (AMD EPYC, Intel Xeon).", "r²SCAN relaxation of the glass in our DFT code, 6 runs (131 atoms): 74 to 202 s each on 16 vCPUs (AMD EPYC, Intel Xeon).", "levels of the glass in our DFT code, once with HSE06 and twice with dielectric-dependent PBE0, 6 runs (131 atoms): 227 to 406 s each on 16 vCPUs (AMD EPYC).", "melt and quench of the insulator on the channel with PET-MAD, 10 runs (295 atoms): 1,283 to 3,358 s each on 16 vCPUs (AMD EPYC).", "r²SCAN relaxation of the stack in our DFT code, 10 runs (391 atoms): 166 to 356 s each on 16 vCPUs (Intel Xeon)."]}